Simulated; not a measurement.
{"formula": "WO2F", "space_group": "Pc", "property": "effective masses", "method": {"name": "r²SCAN+U without spin–orbit coupling or phonons, as the bare bands' conductivity masses, averaged over each edge's carriers at 300 K", "program": "The DFT code and BoltzTraP2 26.3.1", "known_error": "We have no test on magnets, whose masses depend strongly on the functional and the U."}, "notes": ["A carrier's mass is the harmonic mean over directions.", "The distance to the next band is the least at one k-point, among the states within 0.1 eV of the edge.", "Spin–orbit coupling on its heavy atoms can change the masses markedly.", "The moments are held in their order, which a real crystal may have lost at 300 K. Another order, even of nearly the same energy, can halve or double a heavy mass.", "These masses can depend strongly on the U, and with the same U two codes differed by a quarter in one of our tests. Real carriers in such a crystal may hop as small polarons, which are left out.", "The remaining notes are on the crystal's structure and ground state.", "The gap in r²SCAN+U may be too narrow, but a U on Mo or W can also open a gap in a crystal that is really a metal.", "The magnetic orders were compared without spin–orbit coupling, which is strong on W, and can change which is lowest.", "r²SCAN+U can choose the wrong magnetic order, or give one to a crystal that really has none.", "A U can give moments to a compound with one d electron that really has none, as it does the metal SrVO₃, and VO₂, whose ions really pair.", "With a U, an order of the d orbitals can distort a crystal far more than it really does."], "caution": "The crystal's structure or ground state is in some doubt; see the notes after the results.", "structure": {"cell": {"a": 5.536, "b": 5.561, "c": 9.344, "beta": 126.29}, "sites": [["W", "2a", 0, 0.2233, 0], ["W", "2a", 0.4446, 0.2761, 0.4994], ["O", "2a", 0.1778, 0.0429, 0.4987], ["O", "2a", 0.2297, 0.25, 0.2543], ["O", "2a", 0.2395, 0.4558, 0.9977], ["O", "2a", 0.7143, 0.2511, 0.7456], ["F", "2a", 0.6878, 0.0219, 0.0011], ["F", "2a", 0.7453, 0.4992, 0.0024]], "relaxed_in": "r²SCAN+U (U = 3 eV on W)", "starting_structure": "a calculated one from the Alexandria database"}, "values": {"electron_mass_mₑ": 0.51, "electron_masses_by_direction_mₑ": {"normal to the ab plane": 0.21, "along b": 1.8, "along a": 1.9}, "electron_density_of_states_mass_mₑ": 2.8, "effective_density_of_conduction_states_at_300_K_per_cm3": 1.2e+20, "distance_to_the_next_conduction_band_of_its_spin_eV": 0.0, "hole_mass_mₑ": 1.8, "hole_masses_by_direction_mₑ": {"at 2° from a": 1.3, "along b": 1.4, "at 2° from the normal to the ab plane": 6.9}, "hole_density_of_states_mass_mₑ": 5.5, "effective_density_of_valence_states_at_300_K_per_cm3": 3.3e+20, "distance_to_the_next_valence_band_of_its_spin_eV": 0.0}, "ground_state": {"method": "r²SCAN+U", "program": "dft", "energy_above_hull_meV_per_atom": 0, "magnetic_order": "antiferromagnetic"}, "notes_on_the_results": {"notes": ["The magnetic cell is twice as large as the crystal's primitive cell. That folds the bands, so the next band can be the same one, brought from another wavevector.", "The remaining notes are on the crystal's structure and ground state.", "The crystal's structure is within 0.1 Å of space group Pmn2_1.", "The crystal's relaxation began in space group Cc with 8 atoms in the primitive cell, and didn't keep that symmetry.", "The lowest calculated mixture of competing phases rests on the fitted energy of W, with which that metal's compounds are usually off by 0.1 eV for each of its atoms, and seldom by over 0.3. Alloys and other metal-rich compounds of W are left out in r²SCAN+U, and one of them might lower the mixture.", "Against the structure on which the magnetic orders were first compared, the lowest one's relaxation shifts atoms by up to 0.32 Å.", "The ground state's band edges weren't searched for again with spin–orbit coupling, so its gap with that may be too wide."]}, "run_times": {"this_property": ["r²SCAN+U single point with band energies, 6 runs (32 atoms, 100 k-points, spin-polarised): from 57 s (bands at 2 k-points) to 4.7 min (bands at 320 k-points) on 16 vCPUs (AMD EPYC), summing to 20 min.", "BoltzTraP2, band interpolation and Boltzmann transport (32 atoms, 8 bands, 584 irreducible k-points): 7 s on 4 vCPUs (AMD EPYC).", "Together these used 5.2 vCPU-hours."]}}